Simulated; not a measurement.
{"formula": "SrMn3(PO4)3", "space_group": "Imma", "property": "surface energy and band edges", "of": {"face": "(1 1 0)", "terminations": ["Mn, with O at 0.59 Å beneath it as cut", "O, with Mn at 0.38 Å beneath it as cut"]}, "method": {"name": "r²SCAN+U (U = 1.7 eV on Mn) on a slab", "program": "dft"}, "notes": ["The cut breaks 8.7 Mn–O (1.94 to 2.25 Å) and 3.5 Sr–O (2.67 Å) bonds per nm², for the two new faces together.", "The slab's two sides differ, so its energy and stress are their means, and any pair of numbers is in the order of the terminations.", "With a U, the d or f electrons at a face may have several states, and no other was sought.", "The slab is bare and stoichiometric. A learned potential (PET-OMat) chose its cut.", "The remaining notes are on the crystal's structure and ground state.", "In our tests on oxides of divalent Mn or Ni, the gap in r²SCAN with a U was mostly too narrow, by up to 1.8 eV.", "r²SCAN+U can choose the wrong magnetic order, or give one to a crystal that really has none."], "caution": "Some of these results are doubtful; see the notes after them.", "values": {"mean_surface_energy_J_per_m2": null, "ionisation_energy_eV": null, "electron_affinity_eV": null}, "structure": {"cell": {"a": 10.303, "b": 13.914, "c": 6.633}, "sites": [["Sr", "4e", 0, 0.25, 0.3948], ["Mn", "4a", 0, 0, 0], ["Mn", "8g", 0.25, 0.6323, 0.25], ["P", "4e", 0, 0.25, 0.9087], ["P", "8g", 0.25, 0.0734, 0.25], ["O", "8h", 0, 0.1604, 0.0411], ["O", "8i", 0.1173, 0.25, 0.7614], ["O", "16j", 0.1387, -0.0006, 0.1983], ["O", "16j", 0.2053, 0.1338, 0.4279]], "relaxed_in": "r²SCAN+U (U = 1.7 eV on Mn)", "starting_structure": "a measured one from the Crystallography Open Database", "slab": {"atoms": 228, "thickness_A": 24.8, "surface_cell": {"a": 6.63, "b": 17.31, "gamma": 90.0}}}, "ground_state": {"method": "r²SCAN+U", "program": "dft", "energy_above_hull_meV_per_atom": 0, "magnetic_order": "antiferromagnetic"}, "notes_on_the_results": {"notes": ["As cut, the slab has an electric field inside, from a polar cut or from charge that passes between its sides, and it wasn't relaxed. Another termination of this face needn't have one. Such a field tilts a slab's levels, and makes its energy depend on its thickness. So its figures are unreliable, and none is given as a value."], "on_the_method": {"known_error": "None applies, since it gives no value."}}, "run_times": {"this_property": ["The learned potential PET-OMat, first guess at the structure, which DFT may not use (76 atoms): 14 s on 4 vCPUs (AMD EPYC).", "The learned potential PET-OMat, screening and relaxations of candidate slabs, 6 runs: from 10 s (at most 96 atoms) to 12 min (at most 200 atoms, 5 faces) on 16 vCPUs, summing to 30 min.", "r²SCAN+U relaxation in a fixed cell, 7 runs (spin-polarised): from 2.5 min (76 atoms, 12 k-points, cell with vacuum, 7 steps) to 50 min (152 atoms, 6 k-points, cell with vacuum, 23 steps) on 16 vCPUs, summing to 1.8 h.", "r²SCAN+U relaxation in a fixed cell, 3 runs (228 atoms, spin-polarised, cell with vacuum): from 14 min (6 k-points, 8 steps) to 2.1 h (18 k-points, 26 steps) on 32 vCPUs, summing to 2.6 h.", "r²SCAN+U single point, 14 runs (spin-polarised): from 30 s (76 atoms, 45 k-points) to 31 min (228 atoms, 6 k-points, cell with vacuum) on 16 vCPUs, summing to 1.9 h.", "r²SCAN+U single point, 3 runs (228 atoms, spin-polarised, cell with vacuum): from 34 min (36 k-points) to 46 min (24 k-points) on 32 vCPUs, summing to 2.0 h.", "r²SCAN+U single point with band energies, 4 runs (spin-polarised): from 30 s (76 atoms, 8 k-points, bands at 1 k-point) to 36 min (228 atoms, 6 k-points, bands at 14 k-points, cell with vacuum) on 16 vCPUs, summing to 46 min.", "r²SCAN+U single point with band energies (228 atoms, 36 k-points, bands at 17 k-points, spin-polarised, cell with vacuum): 50 min on 32 vCPUs (Intel Xeon).", "HSE06 single point with band energies (76 atoms, 4 k-points, bands at 3 k-points, spin-polarised): 1.8 min on 32 vCPUs (AMD EPYC).", "HSE06 single point (76 atoms, 6 k-points, spin-polarised, cell with vacuum): 2.6 h on 32 vCPUs (Intel Xeon).", "HSE06 single point, out of memory (152 atoms, 4 k-points, spin-polarised, cell with vacuum): 51 s on 16 vCPUs (Intel Xeon).", "Together these used 339 vCPU-hours.", "These runs were for 5 cuts of its faces together."]}}